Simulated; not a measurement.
{"formula": "TiCrRhGa", "space_group": "F-43m", "property": "relaxed structure and formation energy", "method": {"name": "r²SCAN", "program": "dft", "known_error": "On magnetic metals in our tests, it missed measured formation enthalpies by 0.08 eV per atom and volumes by 2% on average. Its competing phases and elements may have used any of our builds. Put on one zero, their energies agreed within 0.13 meV per atom in nine of ten, but about one magnetic run in fifty ended in another state."}, "notes": ["A learned potential took the relaxation's first steps, and DFT finished it. No distortion of lower symmetry was looked for, except any that an order of spins or orbitals brings, so the crystal may be unstable against one.", "The hull is built from a list of measured and predicted phases of these elements, in the same method. Most of those were relaxed by a learned potential and then loosely by DFT, which in a few left the potential's cell as it was.", "In our tests the cohesive energies of 22 transition metals missed by 0.4 eV per atom on average, and a compound carries its elements' errors in proportion.", "The states at the Fermi level are averaged over about 0.1 eV.", "Our list of phases has no other structure of this formula, so none was compared.", "r²SCAN puts the magnetic metals Cr, Fe and Co too low in energy beside many of their compounds, so one that has been made can seem unstable, most of all where that element is among its competing phases. In our tests, the formation energies of CoSb, Co₂P, Zr₂Co, HfCo₂, FeGe, FeSi and Cr₃Si lay about 0.1 to 0.2 eV per atom above measured ones, but those of Pt's alloys with Cr or Fe (CrPt₃, FePt, FePt₃ and Fe₃Pt) lay about as far below.", "r²SCAN can give a metal moments that are too large, or that the real one lacks, and can choose the wrong order."], "caution": "Some of these results are doubtful; see the notes after them.", "values": {"formation_energy_eV_per_atom": -0.522, "energy_above_hull_meV_per_atom": 85, "cohesive_energy_eV_per_atom": 4.63, "band_gap_eV": 0.0, "states_at_fermi_level_per_eV_per_atom": 0.77, "unenhanced_sommerfeld_coefficient_mJ_per_K2_per_mol_of_atoms": 1.81, "density_g_per_cm3": 7.82, "volume_Å3_per_atom": 14.47, "magnetic_order": "ferromagnetic", "kind_of_order_is_decided_in_this_method": true, "net_moment_μB_per_formula_unit": 3.81, "dimensions_of_bonding": 3, "is_polar": false, "nearest_neighbours_Å": {"Cr–Ga": 2.66, "Ti–Cr": 2.66, "Ti–Rh": 2.66}, "neighbours": {"Ti": "4 Rh at 2.66 Å, 4 Cr at 2.66 Å and 6 Ga at 3.07 Å", "Cr": "4 Ti at 2.66 Å, 4 Ga at 2.66 Å and 6 Rh at 3.07 Å", "Rh": "4 Ti at 2.66 Å, 4 Ga at 2.66 Å and 6 Cr at 3.07 Å", "Ga": "4 Cr at 2.66 Å, 4 Rh at 2.66 Å and 6 Ti at 3.07 Å"}, "lowest_mixture_of_other_formulas": [{"formula": "Rh2TiGa", "space_group": "I4/mmm", "share_of_atoms": 0.5, "formation_energy_eV_per_atom": -0.951, "structure_is_from": "OQMD"}, {"formula": "TiGa", "space_group": "P4/mmm", "share_of_atoms": 0.25, "formation_energy_eV_per_atom": -0.527, "structure_is_from": "the Materials Project"}, {"formula": "Cr", "share_of_atoms": 0.25}], "energy_above_that_mixture_meV_per_atom": 85}, "structure": {"cell": {"a": 6.141}, "sites": [["Ti", "4a", 0, 0, 0], ["Cr", "4c", 0.25, 0.25, 0.25], ["Rh", "4d", 0.75, 0.75, 0.75], ["Ga", "4b", 0.5, 0.5, 0.5]], "relaxed_in": "r²SCAN", "before_relaxation": {"source": "a calculated one from the Open Quantum Materials Database", "space_group": "F-43m", "cell": {"a": 6.089}, "sites": [["Ti", "4a", 0, 0, 0], ["Cr", "4c", 0.25, 0.25, 0.25], ["Rh", "4d", 0.75, 0.75, 0.75], ["Ga", "4b", 0.5, 0.5, 0.5]]}}, "notes_on_the_results": {"notes": ["In a separate calculation of its elastic constants at 0 K, a strain lowered the structure's energy, so it came out mechanically unstable. These values are for it undistorted.", "The formation energy is relative to ω-Ti (lower in r²SCAN than its usual form), antiferromagnetic bcc Cr, fcc Rh and α-Ga."]}, "run_times": {"relaxation_and_ground_state": ["The learned potential PET-OMat, first guess at the structure, which DFT may not use (4 atoms): 7 s on 4 vCPUs (Intel Xeon).", "r²SCAN single point, 6 runs (spin-polarised): from 6 s (4 atoms, 6×6×6 k-mesh) to 26 s (8 atoms, 512 k-points, light settings) on 4 vCPUs, summing to 76 s.", "r²SCAN single point, 4 runs (spin-polarised): from 11 s (16 atoms, 256 k-points, light settings) to 41 s (16 atoms, 1,024 k-points) on 16 vCPUs (AMD EPYC), summing to 82 s.", "r²SCAN relaxation (4 atoms, 9×9×9 k-mesh, spin-polarised, 6 steps): 18 s on 4 vCPUs (Intel Xeon).", "r²SCAN relaxation, 5 runs (spin-polarised): from 12 s (4 atoms, 15×15×15 k-mesh, 4 steps) to 26 s (16 atoms, 200 k-points, 6 steps) on 16 vCPUs (AMD EPYC), summing to 94 s.", "r²SCAN single point with band energies, 4 runs (4 atoms, 16×16×16 k-mesh, spin-polarised): from 22 s (bands at 15 k-points) to 31 s (bands at 132 k-points) on 4 vCPUs, summing to 1.7 min.", "Together these used 60 vCPU-minutes."]}}